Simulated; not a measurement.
{"formula": "BaHgSe2", "space_group": "Pmc2_1", "property": "electronic permittivity and Born charges", "method": {"name": "HSE06 perturbation theory, with the ions held, on the structure from r²SCAN+rVV10", "program": "dft", "known_error": "In our tests of HSE06 on 19 crystals without moments, the electronic permittivity was typically 2% from the measured one, and at worst 35% too low."}, "notes": ["Those differ slightly, which adds to the error of any difference between the runs, and can by itself fail a check.", "The indices and the reflectance, at normal incidence, hold well below the gap and above the vibrations, and the polarisability is by Clausius and Mossotti's relation. A single permittivity is a mean over directions, and the single index and the reflectance follow from the mean electronic permittivity. The principal indices are listed lowest first, and the birefringence is their spread.", "Tensors have x along a and y in the plane of a and b, and a Born tensor is that of the atom at its site's listed position, with a row for each direction of the field. An element's sites are numbered in the structure's order.", "The structure's stability wasn't tested in HSE06.", "The values leave out spin–orbit coupling.", "The remaining notes are on the crystal's structure and ground state.", "Without spin–orbit coupling, a narrow gap in r²SCAN+rVV10 of a compound of Sb, Te, Hg or Tl can be too wide as well as too narrow."], "caution": "Some of these results are doubtful; see the notes after them.", "values": {"electronic_permittivity": 6.64, "refractive_index": 2.58, "principal_refractive_indices": [2.544, 2.584, 2.6], "birefringence": 0.056, "reflectance_below_the_gap": 0.194, "electronic_polarisability_Å3_per_formula_unit": 19.3, "electronic_permittivity_tensor": [[6.47, 0, 0], [0, 6.67, 0], [0, 0, 6.76]], "born_charges_e": [{"site": "Ba1", "mean": 2.58, "tensor": [[2.77, 0, 0], [0, 2.47, 0.54], [0, -0.69, 2.49]]}, {"site": "Ba2", "mean": 2.67, "tensor": [[2.65, 0, 0], [0, 2.62, -0.68], [0, 0.56, 2.72]]}, {"site": "Hg1", "mean": 2.57, "tensor": [[3.37, 0, 0], [0, 2.27, 0.52], [0, 0.57, 2.08]]}, {"site": "Hg2", "mean": 1.68, "tensor": [[0.97, 0, 0], [0, 1.99, -0.25], [0, -0.29, 2.09]]}, {"site": "Se1", "mean": -2.88, "tensor": [[-3.98, 0, 0], [0, -2.46, -0.33], [0, -0.35, -2.2]]}, {"site": "Se2", "mean": -2.47, "tensor": [[-2.19, 0, 0], [0, -2.5, -0.09], [0, -0.34, -2.73]]}, {"site": "Se3", "mean": -2.04, "tensor": [[-1.77, 0, 0], [0, -2.07, -0.11], [0, -0.03, -2.27]]}, {"site": "Se4", "mean": -2.11, "tensor": [[-1.83, 0, 0], [0, -2.32, 0.14], [0, -0.13, -2.19]]}]}, "structure": {"cell": {"a": 4.374, "b": 14.906, "c": 7.608}, "sites": [["Ba", "2a", 0, 0.1012, 0], ["Ba", "2a", 0, 0.3916, 0.3201], ["Hg", "2b", 0.5, 0.1433, 0.5066], ["Hg", "2b", 0.5, 0.3515, 0.8395], ["Se", "2a", 0, 0.2263, 0.621], ["Se", "2b", 0.5, 0.0164, 0.2755], ["Se", "2b", 0.5, 0.2603, 0.1116], ["Se", "2b", 0.5, 0.4701, 0.6113]], "relaxed_in": "r²SCAN+rVV10", "starting_structure": "a measured one from the Crystallography Open Database"}, "ground_state": {"method": "r²SCAN+rVV10", "program": "dft", "energy_above_hull_meV_per_atom": 0, "magnetic_order": "none"}, "notes_on_the_results": {"notes": ["The field's k-mesh was a little too coarse. So HSE06's response is corrected by two thirds of the change that r²SCAN shows from that mesh to a converged one, since HSE06's electronic permittivity changed by about that share in our tests. Uncorrected, the mean electronic permittivity is 6.41.", "Where the gap without exact exchange is narrow or closed, as it is here, HSE06's electronic permittivity can be far off."]}, "run_times": {"this_property": ["HSE06 single point (16 atoms, 16 k-points): 62 s on 16 vCPUs (Intel Xeon).", "HSE06 DFPT permittivity and Born charges with their ground state (16 atoms, 16 k-points): 21 min on 32 vCPUs (Intel Xeon).", "r²SCAN DFPT permittivity and Born charges with their ground state (16 atoms, 16 k-points): 74 s on 16 vCPUs (AMD EPYC).", "r²SCAN DFPT permittivity and Born charges with their ground state (16 atoms, 60 k-points, 180-point k-mesh for the density and further k-points of its own for the field's response): 4.8 min on 16 vCPUs (Intel Xeon).", "Together these used 13 vCPU-hours."]}}